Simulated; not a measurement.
{"formula": "C8H7BaNO5", "space_group": "P-1", "property": "band gap", "method": {"name": "HSE06, without phonons or spin–orbit coupling, but for the values that name the coupling", "program": "dft", "known_error": "In our tests on 150 semiconductors to which it gave 1 to 4 eV, HSE06 missed the measured gap by 0.3 eV on average, and was up to about 1 eV too narrow in ionic ones."}, "notes": ["HSE06's band edges were sought on its k-mesh, at points where the ground state's bands lie at or near their edges, and where its own levels pointed to a narrower gap. So a place that symmetry doesn't fix is usually taken from those bands, and is only rough.", "Coordinates of k are in the reciprocal axes of the conventional cell."], "structure": {"cell": {"a": 7.531, "b": 7.895, "c": 8.303, "alpha": 79.67, "beta": 65.43, "gamma": 84.99}, "sites": [["Ba", "2i", 0.0456, 0.1001, 0.2136], ["C", "2i", 0.2032, 0.7262, 0.3374], ["C", "2i", 0.2418, 0.4801, 0.5582], ["C", "2i", 0.2542, 0.2337, 0.792], ["C", "2i", 0.2578, 0.5427, 0.3851], ["C", "2i", 0.2818, 0.3071, 0.6038], ["C", "2i", 0.3246, 0.435, 0.2552], ["C", "2i", 0.344, 0.1989, 0.4748], ["C", "2i", 0.3744, 0.2631, 0.2971], ["O", "2i", 0.1449, 0.8236, 0.4555], ["O", "2i", 0.1743, 0.6667, 0.9074], ["O", "2i", 0.2151, 0.0737, 0.8433], ["O", "2i", 0.2164, 0.778, 0.1795], ["O", "2i", 0.2681, 0.3279, 0.8927], ["N", "2i", 0.4387, 0.154, 0.1686], ["H", "2i", 0.21, 0.545, 0.9001], ["H", "2i", 0.1965, 0.5653, 0.6567], ["H", "2i", 0.1906, 0.6926, 1.0113], ["H", "2i", 0.3425, 0.4855, 0.1192], ["H", "2i", 0.3731, 0.0637, 0.5108], ["H", "2i", 0.4674, 0.94, 0.8125], ["H", "2i", 0.4987, 0.7835, 0.9594]], "relaxed_in": "r²SCAN+rVV10", "starting_structure": "a measured one from the Crystallography Open Database"}, "values": {"band_gap_eV": 3.76, "gap_type": "indirect", "valence_top_at": "near k = (0.38, 0.38, 0.53)", "conduction_bottom_at": "zone-boundary point k = (0, 0, 0.5)", "least_direct_gap_eV": 3.81, "least_direct_gap_at": "zone-boundary point k = (0, 0, 0.5)", "band_gap_with_spin_orbit_eV": 3.76}, "ground_state": {"method": "r²SCAN+rVV10", "program": "dft", "energy_above_hull_meV_per_atom": 126, "band_gap_eV": 2.97, "magnetic_order": "none"}, "notes_on_the_results": {"notes": ["Spin–orbit coupling doesn't change the gap in r²SCAN on this structure, and so is taken not to change HSE06's."]}, "run_times": {"this_property": ["HSE06 single point with band energies (44 atoms, 3×3×3 k-mesh, bands at 9 k-points): 32 s on 32 vCPUs (AMD EPYC).", "r²SCAN single point, 2 runs (44 atoms): 10 s (3×3×3 k-mesh) and 17 s (96 k-points) on 16 vCPUs (AMD EPYC).", "r²SCAN single point with band energies, 3 runs (44 atoms, 3×3×3 k-mesh): from 11 s (bands at 15 k-points) to 38 s (bands at 67 k-points) on 16 vCPUs (AMD EPYC), summing to 75 s.", "r²SCAN+SOC single point with band energies (44 atoms, 3×3×3 k-mesh, with a search for the band edges over many further k-points): 31 s on 16 vCPUs (AMD EPYC).", "Together these used 53 vCPU-minutes.", "Of these, the runs added for a study of the band edges with spin–orbit coupling (methods run: r²SCAN, r²SCAN+SOC) used 35 vCPU-minutes.", "A calculation may also rest on runs that weren't added for it."]}}